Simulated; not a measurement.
{"formula": "MgZnTe2", "space_group": "Pmn2_1", "property": "Seebeck coefficient against doping and temperature", "of": {"carriers": "electrons"}, "method": {"name": "Boltzmann equation at a constant relaxation time, on HSE06's bands with spin–orbit coupling, as our own script fitted them to its levels and r²SCAN's", "program": "The DFT code and BoltzTraP2 26.3.1", "known_error": "In our only tests with gaps over 1 eV in r²SCAN, on three oxides and TiCoSb, whose gaps reach 2.2 eV, it fell short of all 14 measured coefficients, typically by a third."}, "notes": ["BoltzTraP2 interpolated the bands from 183 k-points that symmetry leaves distinct, and misses further points near the edges by about 2 meV.", "Each mass is that of one parabolic band with as many electrons and the same conductivity or Seebeck coefficient.", "The values without an axis are for grains of all orientations side by side.", "While one sign of carrier conducts, the coefficient depends on how the relaxation time changes with energy, and not on its length. The second set of values has scattering in proportion to the density of states, which in doped crystals missed measurements by more, nearly always falling short, and sometimes had the wrong sign.", "Doping only moves the Fermi level in the static crystal's bands, which is crude at 10²¹ per cm³. Phonon drag and polarons are left out, and whether the crystal can be so doped or so heated isn't calculated.", "The remaining notes are on the crystal's structure and ground state.", "The gap in r²SCAN+rVV10 is typically 20 to 30% too narrow, by our tests.", "With spin–orbit coupling a gap in r²SCAN+rVV10 is usually too narrow, so it needn't be nearer the real one than the gap without."], "caution": "Some of these results are doubtful; see the notes after them.", "structure": {"cell": {"a": 4.396, "b": 7.728, "c": 7.226}, "sites": [["Mg", "2a", 0, 0.086, 0], ["Zn", "2a", 0, 0.4233, 0.4981], ["Te", "2a", 0, 0.0997, 0.617], ["Te", "2a", 0, 0.4262, 0.1305]], "relaxed_in": "r²SCAN+rVV10", "starting_structure": "a calculated one from the Alexandria database"}, "values": {"net_doping_per_cm3": [1e+18, 1e+19, 1e+20, 1e+21], "seebeck_coefficient_microvolt_per_K": {"300 K": [-251, -127, -62, null], "600 K": [-414, -244, -127, -74], "900 K": [-526, -338, -190, -101]}, "seebeck_coefficient_with_scattering_by_density_of_states_microvolt_per_K": {"300 K": [-180, -11, -27, null], "600 K": [-282, -103, -34, -3], "900 K": [-368, -180, -54, -3]}, "seebeck_coefficient_by_axis_microvolt_per_K": {"a": {"300 K": [-259, -140, -68, null], "600 K": [-432, -260, -135, -72], "900 K": [-542, -353, -198, -98]}, "b": {"300 K": [-259, -136, -60, null], "600 K": [-423, -250, -128, -88], "900 K": [-537, -348, -200, -116]}, "c": {"300 K": [-234, -99, -51, null], "600 K": [-375, -206, -101, -45], "900 K": [-478, -291, -150, -67]}}, "conductivity_over_relaxation_time_1e18_per_ohm_m_s": {"300 K": [0.19, 1.5, 10, null], "600 K": [0.14, 1.2, 9.7, 60], "900 K": [0.11, 1.0, 8.7, 58]}, "conductivity_over_relaxation_time_by_axis_1e18_per_ohm_m_s": {"a": {"300 K": [0.23, 1.9, 16, null], "600 K": [0.18, 1.7, 15, 98], "900 K": [0.15, 1.5, 14, 93]}, "b": {"300 K": [0.15, 1.2, 9.3, null], "600 K": [0.12, 1.1, 8.6, 62], "900 K": [0.094, 0.91, 7.9, 60]}, "c": {"300 K": [0.2, 1.3, 6.1, null], "600 K": [0.11, 0.92, 5.5, 21], "900 K": [0.071, 0.66, 4.6, 19]}}, "fermi_level_above_the_conduction_band_bottom_eV": {"300 K": [-0.01, 0.09, 0.24, null], "600 K": [-0.1, 0.03, 0.22, 0.5], "900 K": [-0.23, -0.05, 0.17, 0.48]}, "conductivity_mass_in_electron_masses": {"300 K": [0.15, 0.19, 0.27, null], "600 K": [0.21, 0.23, 0.29, 0.47], "900 K": [0.27, 0.28, 0.33, 0.49]}, "seebeck_mass_in_electron_masses": {"300 K": [0.15, 0.23, 0.46, null], "600 K": [0.27, 0.32, 0.52, 1.3], "900 K": [0.43, 0.46, 0.63, 1.2]}, "highest_power_factor_over_relaxation_time_1e10_W_per_m_K2_s": {"300 K": 10, "600 K": 33, "900 K": 59}, "doping_at_that_power_factor_per_cm3": {"300 K": 8e+20, "600 K": 1e+21, "900 K": 1e+21}, "seebeck_coefficient_at_that_power_factor_microvolt_per_K": {"300 K": -45, "600 K": -75, "900 K": -103}, "with_a_coefficient_of_at_least_100_microvolt_per_K": {"highest_power_factor_over_relaxation_time_1e10_W_per_m_K2_s": {"300 K": 3.9, "600 K": 21}, "doping_at_that_power_factor_per_cm3": {"300 K": 3e+19, "600 K": 3e+20}, "seebeck_coefficient_at_that_power_factor_microvolt_per_K": {"300 K": -100, "600 K": -100}}, "gap_of_these_bands_eV": 2.42}, "ground_state": {"method": "r²SCAN+rVV10", "program": "dft", "energy_above_hull_meV_per_atom": 21, "magnetic_order": "none"}, "notes_on_the_results": {"notes": ["The bands are r²SCAN's, corrected by a fit to HSE06's own levels at 55 k-points. Near the edges the fit misses a point that is left out of it by about 12 meV, on average.", "The bands have a gap of 2.42 eV, against a gap of 2.08 eV in r²SCAN with spin–orbit coupling.", "Within 0.3 eV of their bottom, the conduction bands have minima at Γ (one valley) and at Γ (one valley, 0.10 eV higher).", "A null Seebeck coefficient at one doping is where the Fermi level would lie over 0.5 eV beyond the gap, which wasn't calculated.", "The highest power factor is sought among the dopings of 10¹⁷ to 10²¹ per cm³ that give the coefficient the carriers' own sign, and leave the Fermi level within 0.5 eV of the gap. At 300 and 600 K its coefficient is under 100 μV/K in size, so the carriers' own conduction of heat would leave a poor thermoelectric.", "The remaining notes are on the crystal's structure and ground state.", "Another structure of this formula, one from Alexandria in space group I-42d, lies 5 meV per atom below the crystal."]}, "run_times": {"this_property": ["r²SCAN single point, 2 runs (8 atoms): 13 s (54 k-points) and 19 s (160 k-points) on 4 vCPUs (AMD EPYC).", "r²SCAN single point with band energies, 2 runs (8 atoms, 54 k-points): 11 s (bands at 4 k-points) and 24 s (bands at 68 k-points) on 4 vCPUs (AMD EPYC).", "r²SCAN+SOC single point with band energies, 6 runs (8 atoms, 54 k-points): from 12 s (bands at 10 k-points) to 69 s (bands at 95 k-points) on 16 vCPUs (Intel Xeon), summing to 3.1 min.", "r²SCAN+SOC single point with band energies (8 atoms, 54 k-points, bands at 4 k-points): 60 s on 4 vCPUs (Intel Xeon).", "Gaussian-process model of a hybrid's correction to the bands, 4 runs: 1 to 2 s each on 4 vCPUs (Intel Xeon), summing to 6 s.", "HSE06+SOC single point with band energies, 3 runs (8 atoms, 16 k-points, light settings): from 1.9 min (bands at 14 k-points) to 4.6 min (bands at 18 k-points) on 16 vCPUs (Intel Xeon), summing to 8.7 min.", "BoltzTraP2, band interpolation and Boltzmann transport (8 atoms, 18 bands, 183 irreducible k-points): 11 s on 4 vCPUs (Intel Xeon).", "BoltzTraP2, band interpolation and search for valleys (8 atoms, 18 bands, 183 irreducible k-points): 7 s on 4 vCPUs (Intel Xeon).", "Together these used 3.3 vCPU-hours."]}}